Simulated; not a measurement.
{"formula": "MgHfO3", "space_group": "R-3", "property": "Seebeck coefficient against doping and temperature", "of": {"carriers": "electrons"}, "method": {"name": "Boltzmann equation at a constant relaxation time, on r²SCAN's bands with spin–orbit coupling", "program": "The DFT code and BoltzTraP2 26.3.1", "known_error": "In our only tests with gaps over 1 eV in r²SCAN, on three oxides and TiCoSb, whose gaps reach 2.2 eV, it fell short of all 14 measured coefficients, typically by a third."}, "notes": ["BoltzTraP2 interpolated the bands from 280 k-points that symmetry leaves distinct, and misses further points near the edges by about 1 meV.", "Each mass is that of one parabolic band with as many electrons and the same conductivity or Seebeck coefficient.", "The values without an axis are for grains of all orientations side by side.", "While one sign of carrier conducts, the coefficient depends on how the relaxation time changes with energy, and not on its length. The second set of values has scattering in proportion to the density of states, which in doped crystals missed measurements by more, nearly always falling short, and sometimes had the wrong sign.", "Doping only moves the Fermi level in the static crystal's bands, which is crude at 10²¹ per cm³. Phonon drag and polarons are left out, and whether the crystal can be so doped or so heated isn't calculated.", "The remaining notes are on the crystal's structure and ground state.", "The gap in r²SCAN is typically 20 to 30% too narrow, by our tests."], "caution": "Some of these results are doubtful; see the notes after them.", "values": {"net_doping_per_cm3": [1e+18, 1e+19, 1e+20, 1e+21], "seebeck_coefficient_microvolt_per_K": {"300 K": [-784, -586, -388, -190], "600 K": [-825, -627, -428, -227], "900 K": [-845, -647, -448, -248]}, "seebeck_coefficient_with_scattering_by_density_of_states_microvolt_per_K": {"300 K": [-778, -580, -383, -197], "600 K": [-839, -641, -442, -243], "900 K": [-861, -663, -464, -264]}, "seebeck_coefficient_by_axis_microvolt_per_K": {"a": {"300 K": [-787, -588, -390, -191], "600 K": [-825, -627, -428, -227], "900 K": [-843, -645, -446, -245]}, "c": {"300 K": [-770, -571, -373, -178], "600 K": [-823, -625, -426, -228], "900 K": [-858, -660, -461, -263]}}, "conductivity_over_relaxation_time_1e18_per_ohm_m_s": {"300 K": [0.0099, 0.099, 0.99, 9.6], "600 K": [0.0086, 0.086, 0.85, 8.3], "900 K": [0.0075, 0.075, 0.75, 7.3]}, "conductivity_over_relaxation_time_by_axis_1e18_per_ohm_m_s": {"a": {"300 K": [0.013, 0.13, 1.3, 13], "600 K": [0.011, 0.11, 1.1, 11], "900 K": [0.0099, 0.099, 0.99, 9.6]}, "c": {"300 K": [0.004, 0.04, 0.39, 3.6], "600 K": [0.0032, 0.032, 0.32, 3.0], "900 K": [0.0029, 0.029, 0.28, 2.8]}}, "fermi_level_above_the_conduction_band_bottom_eV": {"300 K": [-0.18, -0.12, -0.06, 0.01], "600 K": [-0.4, -0.28, -0.16, -0.04], "900 K": [-0.63, -0.46, -0.28, -0.09]}, "conductivity_mass_in_electron_masses": {"300 K": [2.8, 2.8, 2.8, 3.0], "600 K": [3.3, 3.3, 3.3, 3.4], "900 K": [3.7, 3.7, 3.7, 3.8]}, "seebeck_mass_in_electron_masses": {"300 K": [9.5, 9.5, 9.5, 8.8], "600 K": [6.5, 6.5, 6.5, 6.1], "900 K": [5.1, 5.1, 5.1, 4.8]}, "highest_power_factor_over_relaxation_time_1e10_W_per_m_K2_s": {"300 K": 34, "600 K": 43, "900 K": 45}, "doping_at_that_power_factor_per_cm3": {"300 K": 1e+21, "600 K": 1e+21, "900 K": 1e+21}, "seebeck_coefficient_at_that_power_factor_microvolt_per_K": {"300 K": -190, "600 K": -227, "900 K": -248}, "gap_of_these_bands_eV": 5.6}, "structure": {"cell": {"a": 5.303, "c": 14.121}, "sites": [["Mg", "6c", 0, 0, 0.145], ["Hf", "6c", 0, 0, 0.3564], ["O", "18f", 0.0057, 0.3028, 0.2513]], "relaxed_in": "r²SCAN", "starting_structure": "a calculated one from the Alexandria database"}, "ground_state": {"method": "r²SCAN", "program": "dft", "energy_above_hull_meV_per_atom": 56, "magnetic_order": "none"}, "notes_on_the_results": {"notes": ["The bands have a gap of 5.60 eV, against a gap of 5.62 eV without spin–orbit coupling.", "Within 0.3 eV of their bottom, the conduction bands have minima at a point near k = (0.2, 0.35, 0.54) (6 valleys), at Γ (one valley, 0.13 eV higher) and at the zone-boundary point k = (0.5, 0, 0.5) (3 valleys, 0.29 eV higher). Here k is in the reciprocal axes of the conventional cell. Valleys with a barrier of under 15 meV between them count as one.", "The highest power factor is sought among the dopings of 10¹⁷ to 10²¹ per cm³ that give the coefficient the carriers' own sign, and leave the Fermi level within 0.5 eV of the gap. At 300, 600 and 900 K it is still rising at one of those limits.", "The remaining notes are on the crystal's structure and ground state.", "Another structure of this formula, one from Alexandria in space group R3c, lies 24 meV per atom below the crystal."]}, "run_times": {"this_property": ["r²SCAN+SOC single point with band energies, 2 runs (10 atoms, 98 k-points): 8 s (bands at 60 k-points) and 25 s (bands at 252 k-points) on 16 vCPUs (AMD EPYC).", "BoltzTraP2, band interpolation and Boltzmann transport (10 atoms, 11 bands, 280 irreducible k-points): 8 s on 4 vCPUs (AMD EPYC).", "BoltzTraP2, band interpolation and search for valleys (10 atoms, 11 bands, 280 irreducible k-points): 3 s on 4 vCPUs (AMD EPYC).", "Together these used 9.5 vCPU-minutes."]}}